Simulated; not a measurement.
{"reaction": "[Sn(C₆H₄O₂)(OH)₂(H₂O)₂] + C₆H₆O₂ ⇌ [Sn(C₆H₄O₂)₂(H₂O)₂] + 2 H₂O", "what": "Exchange of hydroxide, oxide or water for C₆H₆O₂, to give Sn(IV) with 2 × catecholate, at a net charge of 0", "ligand": {"name": "catecholate", "as_a_neutral_molecule": "C₆H₆O₂", "SMILES_without_its_movable_protons,_and_with_its_donors_numbered": "[O-:1]c1ccccc1[O-:2]"}, "about": "An equilibrium in water at 25 °C and infinite dilution, of the sort that decides what wet etches, cleans and polishes dissolve and keep in solution. A complex here has one central atom, and is given in its lowest form found, with whatever number of bound waters that has. Ions and ligands are crossed to fill series, so many of these species would really precipitate, polymerise or react further, or form too slowly to be seen, and none of that is considered.", "series": ["Exchange of hydroxide, oxide or water for C₆H₆O₂, to give M(IV) with 2 × catecholate, at a net charge of 0", "Exchange of hydroxide, oxide or water for L, with a charge of 0, to give Sn(IV) with 2 × L, at a net charge of 0", "Exchange of hydroxide, oxide or water for C₆H₆O₂, to give Sn(IV) with n × catecholate, at a net charge of 0", "Exchange of hydroxide, oxide or water for C₆H₆O₂, to give Sn(IV) with 2 × catecholate, at a net charge of q"], "method": {"solvent": "There are two models of the water, both inside a continuum. The fuller one gives each solute 12 explicit outer waters, beyond any that are bound to its centre. The other has no outer waters. The continuum has no hydrogen bonds, and hydrates small or highly charged ions too weakly, so without outer waters a reaction that neutralises charge is often too favourable by many powers of ten.", "structures": "The learned potential OrbMol-v2, with a cheap continuum and corrections from DFT, searched the number of bound waters, the donors, the protons' places, the shape and the conformation. The lowest forms were then relaxed in B3LYP-D4 by PySCF, in C-PCM water with SMD's radii, with def2-SVP on H to F, def2-TZVP on heavier atoms (less the main groups' f functions), and diffuse functions on N, chalcogens and halogens. They were ranked by their free energy in ωB97M-V, the main method, less 8 kJ/mol for each bound water, which is our estimate of its gain from outer waters. The lowest was given outer waters, as were any close second and any likely form with one or two more bound waters, which may last only among outer ones. The lowest of those was then taken, by that method and the potential's vibrations, or by DFT's own where those were in doubt. It's used in every method. The model with no outer waters uses the form from which that cluster was begun, which needn't be its own lowest. Except under its clusters, a species is described below as it is with no outer waters.", "outer_waters": "The learned potential searched about 250 arrangements of the outer waters on that form, and B3LYP-D4 relaxed the whole of the likeliest cluster in which the solute keeps its protons and ligands. Its vibrations are from one-sided differences of DFT's forces, less the potential's estimate of their anharmonic error. A solute X has the chemical potential of X(H₂O)₁₂, less that of (H₂O)₁₂ at a twelfth of the liquid's concentration. One minimum so stands for the liquid's many arrangements. Bound waters may come off as it relaxes, which leaves more than 12 outer ones, and those further ones are subtracted at water's own chemical potential. The solute's conformation isn't searched again among the waters, so it may keep an inner hydrogen bond that they would really open. A free ligand, or an ion with only water's ligands, usually has the mean of two or three independent searches. Any CCSD(T) value with outer waters is ωB97M-V's, plus what CCSD(T) changes in the reaction without them, in which each proton is for this counted as H₃O⁺ less H₂O. There is none if a species has another form among the waters.", "free_energies": "All methods share the terms for nuclear motion: a rigid rotor with B3LYP-D4's unscaled harmonic vibrations, from differences of its forces, with Grimme's free-rotor entropy for modes under about 100 cm⁻¹. Small imaginary wavenumbers, which waters' nearly free turns often give, count as real. The terms include the spin's multiplicity and the symmetry number, which for a complex and its clusters is that of its donors on the nearest ideal polyhedron, halved if it's chiral and its ligand isn't. A linear complex has the whole molecule's, if that is larger. Other forms, conformers and orbital degeneracy aren't counted. Solutes are at 1 mol/L, and water is the pure liquid.", "energies": "Final energies are single points by PySCF, in the def2-TZVPD basis with density fitting, in SMD's continuum of water at 25 °C, with SMD18's radii for Br and I and at least 2 Å for each metal. Elements past Kr have def2's scalar-relativistic core potentials, and there is no other relativity, no spin–orbit coupling and no counterpoise correction. The second continuum is C-PCM, with 1.2 times the van der Waals radii (1.32 Å for H, and at least 2.4 Å for metals) and no surface tensions. The values in a vacuum are on the same structures. There most ions with two or more negative charges don't bind their last electrons, which only the basis holds in.", "water": "With outer waters, a water molecule's chemical potential is the step from (H₂O)₁₂ to (H₂O)₁₃, by the means of about 16 searches of each. Without them, it's that of one molecule in the continuum, at 55.34 mol/L.", "properties": "Charges, spins and Wiberg's bond orders are of ωB97M-V's orbitals in SMD, in intrinsic atomic orbitals that are built on the free atoms' Hartree–Fock orbitals. The frontier levels are that calculation's too, where the lowest empty one is often a diffuse state, and the dipole is about the centre of mass.", "tests": "Of 464 species that were searched again with twice the starts, 13 came out over 14 kJ/mol lower with outer waters, which is 2.5 powers of ten in a constant, and 13 as much higher. The largest fall was 25 kJ/mol. Of 925 searches of outer waters on ions that had several, 1 ended over 25 kJ/mol above their middle one, or the lower of two. Such a stray is left out, but wouldn't be noticed in a complex with a ligand, which nearly always has only one. In 189 reactions with no outer waters, ωB97M-V/def2-QZVPPD was 2.9 kJ/mol from the main method on average (4.2% of their free energies' mean size). In 189 reactions with no outer waters, ωB97M-V by Psi4 was 0.9 kJ/mol from the main method on average (1.3% of their free energies' mean size).", "runs": "The runs below include those on rival forms, whose warnings needn't apply to the forms that are used."}, "results": [{"model": "with 12 outer waters", "equation": "[Sn(C₆H₄O₂)(OH)₂(H₂O)₂] + C₆H₆O₂ ⇌ [Sn(C₆H₄O₂)₂(H₂O)₂] + 2 H₂O", "known_error": "We found too few measured constants of this sort to check it. As a rough guide, this is the check of our binding constants. Against 553 binding constants that were measured, or follow from measured constants, ωB97M-V's values with 12 outer waters were 2.5 powers of ten off on average (50% of their mean size), with a mean error of +1.8.", "scatter": "Independent searches of one solute's outer waters scatter by about 6 kJ/mol, which here is a standard deviation of about 1.5 in the value.", "log₁₀ K of exchange": {"ωB97M-V": 1.6, "PBE0-D3(BJ)": 2.0, "r²SCAN-D4": 1.2}, "agreement": "The 3 methods agree in sign, and span 0.8, or 50% of ωB97M-V's value. They share the structures and the model of the water, whose errors aren't in that spread."}, {"model": "with no outer waters", "equation": "[Sn(C₆H₄O₂)(OH)₂(H₂O)₂] + C₆H₆O₂ ⇌ [Sn(C₆H₄O₂)₂(H₂O)₂] + 2 H₂O", "known_error": "We found too few measured constants of this sort to check it. As a rough guide, this is the check of our binding constants. Against 553 binding constants that were measured, or follow from measured constants, ωB97M-V's values with no outer waters were 9.3 powers of ten off on average (185% of their mean size), with a mean error of +9.3.", "log₁₀ K of exchange": {"ωB97M-V": 1.4, "PBE0-D3(BJ)": 1.8, "r²SCAN-D4": 1.6, "LC-ωPBE-D3(BJ)": 2.0}, "agreement": "The 4 methods agree in sign, and span 0.6, or 43% of ωB97M-V's value. They share the structures and the model of the water, whose errors aren't in that spread.", "in_another_continuum": {"ωB97M-V in C-PCM": 0.8}}], "free_energy's_parts_kJ_per_mol": {"ωB97M-V energy in a vacuum": 55.2, "ωB97M-V SMD solvation": -60.1, "B3LYP-D4 nuclear motion, with spin and symmetry": -3.2, "total with no outer waters": -8.1, "ωB97M-V change to the model with outer waters": -1.3, "total with 12 outer waters": -9.4}, "species": [{"species": "[Sn(C₆H₄O₂)(OH)₂(H₂O)₂]", "spin": "singlet", "coordination_number": 6, "shape": "octahedral", "opposite_each_other": ["H₂O and H₂O", "OH and phenolic O of C₆H₄O₂", "OH and phenolic O of C₆H₄O₂"], "bonds_to_the_centre": [{"donor": "phenolic O of C₆H₄O₂", "B3LYP-D4_lengths_Å": [2.064, 2.069], "ωB97M-V_bond_orders": [0.51, 0.51]}, {"donor": "OH", "B3LYP-D4_lengths_Å": [2.007, 2.011], "ωB97M-V_bond_orders": [0.63, 0.63]}, {"donor": "H₂O", "B3LYP-D4_lengths_Å": [2.257, 2.258], "ωB97M-V_bond_orders": [0.29, 0.29]}], "ωB97M-V_charges_e": {"Sn": 1.96, "C₆H₄O₂": -1.24, "H₂O, on average": 0.19, "OH, on average": -0.55}, "most_positive_proton": {"on": "O", "ωB97M-V_charge_e": 0.446, "B3LYP-D4_bond_length_Å": 0.974}, "ωB97M-V_levels_eV": {"highest filled": -7.808, "lowest empty": 0.256}, "ωB97M-V_dipole_D": 6.0, "ωB97M-V_SMD_solvation_energy_kJ_per_mol": -152.3, "B3LYP-D4_zero_point_energy_kJ_per_mol": 425.5, "symmetry_number": 2, "searched": {"relaxations by the learned potential": 176, "constitutions ranked by DFT": 14, "forms that DFT began to relax": 9}, "other_forms": [{"form": "[Sn(C₆H₄O₂)(OH)₂(H₂O)]", "spin": "singlet", "shape": "trigonal bipyramidal", "donors": {"phenolic O of C₆H₄O₂": 2, "OH": 2, "H₂O": 1}, "free_energy_above_it_with_no_outer_waters_kJ_per_mol": {"ωB97M-V": 18.0, "PBE0-D3(BJ)": 13.5, "r²SCAN-D4": 22.3, "LC-ωPBE-D3(BJ)": 13.8}}], "its_clusters_with_outer_waters": [{"hydrogen_bonds_given_to_the_outer_waters": 6, "hydrogen_bonds_taken_from_them": 7, "ωB97M-V_charge_on_them_e": 0.03, "B3LYP-D4_bonds_to_the_centre_Å": {"phenolic O of C₆H₄O₂": [2.077, 2.089], "OH": [2.031, 2.046], "H₂O": [2.172, 2.172]}, "ωB97M-V_chemical_potential_less_that_with_no_outer_waters_kJ_per_mol": -36.4}]}, {"species": "C₆H₆O₂", "spin": "singlet", "the_ligands'_movable_protons_are_on": {"phenolic O": 2}, "most_positive_proton": {"on": "O", "ωB97M-V_charge_e": 0.426, "B3LYP-D4_bond_length_Å": 0.97}, "ωB97M-V_most_negative_donor's_charge_e": -0.57, "ωB97M-V_levels_eV": {"highest filled": -8.312, "lowest empty": 1.026}, "ωB97M-V_dipole_D": 3.54, "ωB97M-V_SMD_solvation_energy_kJ_per_mol": -33.1, "B3LYP-D4_zero_point_energy_kJ_per_mol": 284.4, "symmetry_number": 1, "searched": {"relaxations by the learned potential": 132, "constitutions ranked by DFT": 1, "forms that DFT began to relax": 2}, "its_clusters_with_outer_waters": [{"hydrogen_bonds_given_to_the_outer_waters": 2, "hydrogen_bonds_taken_from_them": 3, "ωB97M-V_charge_on_them_e": 0.05, "ωB97M-V_chemical_potential_less_that_with_no_outer_waters_kJ_per_mol": 5.6}, {"hydrogen_bonds_given_to_the_outer_waters": 2, "hydrogen_bonds_taken_from_them": 3, "ωB97M-V_charge_on_them_e": 0.03, "ωB97M-V_chemical_potential_less_that_with_no_outer_waters_kJ_per_mol": 10.7}, {"hydrogen_bonds_given_to_the_outer_waters": 2, "hydrogen_bonds_taken_from_them": 3, "ωB97M-V_charge_on_them_e": 0.04, "ωB97M-V_chemical_potential_less_that_with_no_outer_waters_kJ_per_mol": 4.7}]}, {"species": "[Sn(C₆H₄O₂)₂(H₂O)₂]", "spin": "singlet", "coordination_number": 6, "shape": "distorted octahedral", "opposite_each_other": ["H₂O and phenolic O of C₆H₄O₂", "H₂O and phenolic O of C₆H₄O₂", "phenolic O of C₆H₄O₂ and phenolic O of C₆H₄O₂"], "bonds_to_the_centre": [{"donor": "phenolic O of C₆H₄O₂", "B3LYP-D4_lengths_Å": [2.039, 2.039, 2.053, 2.054], "ωB97M-V_bond_orders": [0.56, 0.56, 0.53, 0.53]}, {"donor": "H₂O", "B3LYP-D4_lengths_Å": [2.226, 2.23], "ωB97M-V_bond_orders": [0.31, 0.31]}], "ωB97M-V_charges_e": {"Sn": 1.96, "C₆H₄O₂, on average": -1.19, "H₂O, on average": 0.21}, "most_positive_proton": {"on": "O", "ωB97M-V_charge_e": 0.451, "B3LYP-D4_bond_length_Å": 0.974}, "ωB97M-V_levels_eV": {"highest filled": -7.944, "lowest empty": 0.238}, "ωB97M-V_dipole_D": 14.76, "ωB97M-V_SMD_solvation_energy_kJ_per_mol": -183.9, "B3LYP-D4_zero_point_energy_kJ_per_mol": 589.1, "symmetry_number": 1.0, "searched": {"relaxations by the learned potential": 264, "constitutions ranked by DFT": 30, "forms that DFT began to relax": 9}, "other_forms": [{"form": "[Sn(C₆H₄O₂)(C₆H₅O₂)(OH)(H₂O)₂]", "spin": "singlet", "shape": "octahedral", "donors": {"phenolic O of C₆H₅O₂": 1, "phenolic O of C₆H₄O₂": 2, "H₂O": 2, "OH": 1}, "the_ligands'_movable_protons_are_on": {"phenolic O": 1}, "free_energy_above_it_with_no_outer_waters_kJ_per_mol": {"ωB97M-V": 14.3, "PBE0-D3(BJ)": 15.6, "r²SCAN-D4": 15.7, "LC-ωPBE-D3(BJ)": 17.6}}, {"form": "[Sn(C₆H₄O₂)₂(H₂O)₃]", "spin": "singlet", "shape": "pentagonal bipyramidal", "donors": {"phenolic O of C₆H₄O₂": 4, "H₂O": 3}, "free_energy_above_it_with_no_outer_waters_kJ_per_mol": {"ωB97M-V": 24.8, "PBE0-D3(BJ)": 29.9, "r²SCAN-D4": 20.8, "LC-ωPBE-D3(BJ)": 33.4}}], "B3LYP-D4_harmonic_wavenumbers_cm⁻¹": "25 36 60 69 101 119 130 147 152 159 172 217 224 225 280 281 311 318 319 323 345 469 470 511 536 552 556 557 562 578 579 645 646 648 661 722 733 757 758 762 762 802 804 868 872 875 875 954 954 995 995 1043 1043 1109 1110 1146 1146 1204 1210 1266 1275 1287 1288 1358 1359 1481 1482 1504 1506 1594 1601 1624 1625 1641 1641 3175 3175 3183 3184 3190 3191 3198 3198 3706 3709 3782 3782", "B3LYP-D4_atoms_Å": "Sn 0.000 0.000 0.000; O -0.199 -0.323 -2.017; C 0.819 0.267 -2.695; C 0.932 0.192 -4.085; C 2.002 0.819 -4.737; C 2.962 1.520 -4.000; C 2.859 1.601 -2.604; C 1.794 0.981 -1.948; O 1.652 1.036 -0.595; H 0.174 -0.360 -4.648; H 2.082 0.757 -5.825; H 3.797 2.010 -4.508; H 3.600 2.146 -2.014; O -1.493 -1.150 0.780; C -2.543 -0.377 1.171; C -3.673 -0.922 1.784; C -4.730 -0.086 2.170; C -4.656 1.292 1.945; C -3.523 1.847 1.333; C -2.465 1.023 0.942; O -1.347 1.512 0.346; H -3.715 -2.001 1.953; H -5.613 -0.520 2.648; H -5.479 1.944 2.246; H -3.451 2.923 1.152; O 0.821 0.379 2.039; O 1.154 -1.899 0.135; H 0.352 -0.073 2.763; H 1.768 0.184 2.161; H 2.096 -1.829 -0.103; H 1.121 -2.350 0.998", "forms_compared_with_outer_waters": {"about": "Each is from its own search, and as DFT left it. Their free energies are by ωB97M-V and the learned potential's vibrations, and are unsure by about 10 kJ/mol. ", "forms": [{"form": "[Sn(C₆H₄O₂)₂(H₂O)₂]", "spin": "singlet", "shape": "octahedral", "donors": {"phenolic O of C₆H₄O₂": 4, "H₂O": 2}, "free_energy_kJ_per_mol": 0}, {"form": "[Sn(C₆H₄O₂)(C₆H₅O₂)(OH)(H₂O)₂]", "spin": "singlet", "shape": "octahedral", "donors": {"phenolic O of C₆H₅O₂": 1, "phenolic O of C₆H₄O₂": 2, "H₂O": 2, "OH": 1}, "the_ligands'_movable_protons_are_on": {"phenolic O": 1}, "free_energy_kJ_per_mol": 21}]}, "its_clusters_with_outer_waters": [{"hydrogen_bonds_given_to_the_outer_waters": 4, "hydrogen_bonds_taken_from_them": 4, "ωB97M-V_charge_on_them_e": 0.17, "B3LYP-D4_bonds_to_the_centre_Å": {"phenolic O of C₆H₄O₂": [2.055, 2.057, 2.071, 2.081], "H₂O": [2.14, 2.144]}, "ωB97M-V_chemical_potential_less_that_with_no_outer_waters_kJ_per_mol": -48.8}], "the_first_cluster's_B3LYP-D4_atoms_Å": "Sn 0.000 0.000 0.000; O -0.078 -0.859 -1.893; C 0.914 -0.374 -2.681; C 1.216 -0.920 -3.930; C 2.264 -0.386 -4.694; C 3.014 0.689 -4.207; C 2.722 1.242 -2.951; C 1.675 0.719 -2.189; O 1.357 1.207 -0.962; H 0.624 -1.763 -4.296; H 2.492 -0.817 -5.672; H 3.831 1.104 -4.801; H 3.300 2.081 -2.555; O -1.397 -1.222 0.886; C -2.641 -0.682 0.851; C -3.760 -1.351 1.350; C -5.020 -0.738 1.292; C -5.158 0.537 0.734; C -4.038 1.213 0.231; C -2.779 0.611 0.288; O -1.655 1.236 -0.155; H -3.635 -2.346 1.782; H -5.893 -1.264 1.684; H -6.140 1.013 0.687; H -4.129 2.211 -0.204; O 0.649 0.961 1.798; O 1.434 -1.510 0.510; H 0.238 0.580 2.639; H 1.645 0.939 1.929; H 2.384 -1.233 0.324; H 1.362 -1.818 1.465; O 2.704 -3.991 -2.211; H 2.767 -4.876 -2.598; H 1.749 -3.883 -1.956; O 4.738 -3.270 -0.570; H 4.739 -3.835 0.218; H 3.981 -3.594 -1.124; O -0.776 -3.857 1.056; H -1.106 -2.927 1.012; H -0.061 -3.793 1.711; O -1.686 3.301 1.717; H -0.780 3.665 1.862; H -1.583 2.660 0.980; O 0.860 4.323 2.093; H 1.512 3.939 1.452; H 0.904 5.281 1.956; O 0.980 -2.318 2.971; H 0.405 -1.618 3.348; H 1.738 -2.378 3.572; O -0.486 -0.049 3.926; H -0.048 0.233 4.744; H -1.326 0.491 3.877; O 0.081 -3.617 -1.622; H -0.156 -3.774 -0.680; H -0.022 -2.644 -1.740; O -2.605 1.552 3.607; H -2.268 2.231 2.963; H -2.837 2.051 4.405; O 3.293 0.944 2.037; H 3.655 0.273 1.414; H 3.694 0.762 2.901; O 2.692 3.170 0.405; H 3.112 2.567 1.050; H 2.202 2.542 -0.177; O 3.902 -0.794 -0.017; H 3.910 -0.312 -0.860; H 4.305 -1.688 -0.206"}], "run_times": ["a search by a learned potential (OrbMol-v2, with a cheap continuum), with single points and forces by B3LYP-D4 in C-PCM water in PySCF (26 atoms): 468 s on 8 vCPUs (Intel Xeon).", "relaxation of the likeliest forms by B3LYP-D4 in C-PCM water, in PySCF (26 atoms): 882 s on 8 vCPUs (AMD EPYC).", "a search by a learned potential (OrbMol-v2, with a cheap continuum), with single points by B3LYP-D4 in C-PCM water in PySCF, 2 runs (3 to 14 atoms): 18 to 140 s each on 8 vCPUs (AMD EPYC).", "relaxation of the likeliest forms by B3LYP-D4 in C-PCM water, in PySCF, 2 runs (3 to 14 atoms): 17 to 51 s each on 4 vCPUs (AMD EPYC).", "vibrations by B3LYP-D4 in C-PCM water, in PySCF, 2 runs (3 to 14 atoms): 5 to 352 s each on 4 vCPUs (AMD EPYC).", "def2-TZVPD single points in PySCF, in four functionals in SMD water, and in ωB97M-V also in C-PCM and a vacuum, 6 runs (3 to 23 atoms): 11 to 1,072 s each on 4 vCPUs (AMD EPYC).", "def2-TZVPD single points in PySCF, in four functionals in SMD water, and in ωB97M-V also in C-PCM and a vacuum, 3 runs (26 to 31 atoms): 764 to 1,854 s each on 8 vCPUs (AMD EPYC).", "vibrations by B3LYP-D4 in C-PCM water, in PySCF, 2 runs (20 to 23 atoms): 522 to 746 s each on 16 vCPUs (AMD EPYC).", "a search of outer waters by a learned potential (OrbMol-v2, with a cheap continuum), 6 runs (50 to 70 atoms): 838 to 1,881 s each on 32 vCPUs (AMD EPYC, Intel Xeon).", "relaxation with outer waters by B3LYP-D4 in C-PCM water, in PySCF, 4 runs (50 to 59 atoms): 470 to 1,141 s each on 16 vCPUs (AMD EPYC).", "vibrations with outer waters by B3LYP-D4 in C-PCM water, in PySCF, 14 runs (50 to 67 atoms): 1,084 to 4,200 s each on 32 vCPUs (AMD EPYC, Intel Xeon).", "def2-TZVPD single points in PySCF, in three functionals in SMD water (59 atoms): 1,548 s on 32 vCPUs (AMD EPYC).", "def2-TZVPD single points in PySCF, in three functionals in SMD water, 3 runs (50 atoms): 753 to 996 s each on 16 vCPUs (AMD EPYC, Intel Xeon).", "a search by a learned potential (OrbMol-v2, with a cheap continuum), with single points and forces by B3LYP-D4 in C-PCM water in PySCF (37 atoms): 1,472 s on 16 vCPUs (Intel Xeon).", "relaxation of the likeliest forms by B3LYP-D4 in C-PCM water, in PySCF, 2 runs (34 to 37 atoms): 364 to 1,757 s each on 16 vCPUs (AMD EPYC).", "def2-TZVPD single points in PySCF, in four functionals in SMD water, and in ωB97M-V also in C-PCM and a vacuum, 2 runs (34 atoms): 1,180 to 1,219 s each on 16 vCPUs (Intel Xeon).", "vibrations by B3LYP-D4 in C-PCM water, in PySCF, 3 runs (31 to 34 atoms): 1,080 to 1,447 s each on 32 vCPUs (AMD EPYC, Intel Xeon).", "relaxation with outer waters by B3LYP-D4 in C-PCM water, in PySCF, 2 runs (67 to 70 atoms): 892 to 2,782 s each on 32 vCPUs (AMD EPYC, Intel Xeon).", "def2-TZVPD single points in PySCF, in three functionals in SMD water, 2 runs (67 to 70 atoms): 1,725 to 1,923 s each on 60 vCPUs (Intel Xeon)."]}